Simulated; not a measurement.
{"formula": "Y3Al5O12", "space_group": "Ia-3d", "property": "relaxed structure and ground state", "method": {"name": "B3LYP", "program": "dft", "in_general": "The crystal is relaxed with density functional theory in a plane-wave PAW code, using B3LYP, a hybrid functional that was fitted to molecules, with a fifth of exact exchange, with spin. DFT starts from a learned potential's guess (PET-MAD or PET-OMat) where that lies near the starting structure, and from the starting structure too where the guess goes far. A few collinear magnetic orders are tried wherever a moment survives, and the relaxation keeps the starting symmetry unless such an order lowers it. All this is at 0 K, for perfectly ordered crystals, without zero-point energy, spin–orbit coupling, a Hubbard U or long-range dispersion forces. Here r²SCAN relaxes each crystal first and searches its magnetic orders. B3LYP then relaxes it again on a coarser k-mesh, and its energy is corrected to the usual mesh by the change that r²SCAN shows between the two. In HSE06, where we tested it, that leaves an error of about 2 meV per atom in an insulator, and up to 20 in a metal. Where both functionals give a crystal no moments and a gap of over 0.15 eV, and r²SCAN shows that the coarser mesh displaces its structure, that is corrected in the same way."}, "structure": {"cell": {"a": 12.081}, "sites": [["Y", "24c", 0.125, 0, 0.25], ["Al", "16a", 0, 0, 0], ["Al", "24d", 0.375, 0, 0.25], ["O", "96h", 0.0306, 0.0496, 0.6492]], "relaxed_in": "B3LYP", "starting_structure": "a measured one from the Crystallography Open Database", "before_relaxation": {"space_group": "Ia-3d", "cell": {"a": 12}, "sites": [["Y", "24c", 0.125, 0, 0.25], ["Al", "16a", 0, 0, 0], ["Al", "24d", 0.375, 0, 0.25], ["O", "96h", 0.0303, 0.0506, 0.6488]]}}, "values": {"volume_Å3_per_atom": 11.02, "density_g_per_cm3": 4.47, "formation_energy_eV_per_atom": -3.655, "band_gap_eV": 6.61, "least_direct_gap_eV": 6.61, "magnetic_order": "none"}, "measured": ["Measured at an unlisted temperature: a = 12.000 Å (Dobrzycki et al., Inorganic Chemistry, 2004; COD 4312143). The relaxed volume is 2.0% larger. In the measured cell, the relaxed fractional coordinates put every atom within 0.02 Å of its measured place."], "notes_on_the_results": {"notes": ["Relaxed Y₃Al₅O₁₂: space group Ia-3d, 80 atoms in the primitive cell, 11.02 Å³ per atom, 4.47 g/cm³", "Neighbours: Y has 8 O (4 at 2.32 and 4 at 2.47 Å). Al1 has 6 O at 1.94 Å [AlO₆ octahedron]. Al2 has 4 O at 1.77 Å [AlO₄ tetrahedron, angles 100 to 114°]. O has 2 Al at 1.77 and 1.94 Å (131° apart) and 2 Y at 2.32 and 2.47 Å. The shortest Y–Al distance is 3.02 Å, Al–Al 3.38 Å and Y–Y 3.70 Å.", "Formation energy: −3.655 eV per atom, from hcp Y (space group P6_3/mmc, antiferromagnetic in the lowest state that our search found in B3LYP, unlike the real metal), fcc Al (space group Fm-3m) and O₂ molecules.", "Magnetism: no moments.", "r²SCAN had relaxed the crystal to 10.83 Å³ per atom.", "Band gap (B3LYP): 6.61 eV, direct, at Γ. On this structure r²SCAN's gap is 5.07 eV, and direct."]}, "run_times": {"this_calculation": ["The learned potential PET-MAD, first guess at the structure, which DFT may not use (80 atoms): 15 s on 4 vCPUs (AMD EPYC).", "r²SCAN single point, 3 runs (80 atoms): from 12 s (3×3×3 k-mesh, spin-polarised) to 31 s (4×4×4 k-mesh) on 16 vCPUs, summing to 57 s.", "r²SCAN single point (80 atoms, 2×2×2 k-mesh): 36 s on 4 vCPUs (Intel Xeon).", "r²SCAN relaxation (80 atoms, 3×3×3 k-mesh, 5 steps): 9 s on 16 vCPUs (AMD EPYC).", "B3LYP relaxation (80 atoms, 2×2×2 k-mesh, 5 steps): 2.4 min on 32 vCPUs (Intel Xeon).", "r²SCAN single point with band energies, 3 runs (80 atoms, 3×3×3 k-mesh): from 19 s to 28 s (both of those: bands at 8 k-points) on 16 vCPUs, summing to 67 s.", "B3LYP single point (80 atoms, 2×2×2 k-mesh): 58 s on 16 vCPUs (Intel Xeon).", "Together these used 2.2 vCPU-hours."]}}